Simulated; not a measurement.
{"formula": "CsBrO3", "space_group": "R3m", "property": "spin–orbit splittings at the band edges", "method": {"name": "r²SCAN with spin–orbit coupling", "program": "dft", "known_error": "In our tests on 11 semiconductors with no atom heavier than tellurium, r²SCAN's split-off energies were typically 5% under the measured ones (in Carrier and Wei, arXiv:cond-mat/0403409), while its gaps are usually too narrow, and its spin splittings have had only one test against measurement (Sakano et al., arXiv:1205.3005)."}, "notes": ["The bands, and so the gap, were made self-consistent with spin–orbit coupling, with no atom moved.", "Coordinates of k are in the reciprocal axes of the conventional cell.", "The remaining notes are on the crystal's structure and ground state.", "The gap in r²SCAN is typically 20 to 30% too narrow, by our tests."], "values": {"r²SCAN_gap_without_the_coupling_eV": 4.59, "r²SCAN_gap_with_the_coupling_eV": 4.51, "valence_top_at": "near k = (0.01, 0.01, 1.5)", "conduction_bottom_at": "near k = (0.01, 0.01, 1.5)", "valence_spin_splitting_meV": 4, "valence_spin_splitting_coefficient_α_eV_Å": 0.08, "conduction_spin_splitting_meV": 7, "conduction_spin_splitting_coefficient_α_eV_Å": 0.16}, "structure": {"cell": {"a": 6.514, "c": 8.23}, "sites": [["Cs", "3a", 0, 0, 0], ["Br", "3a", 0, 0, 0.468], ["O", "9b", 0.1344, 0.8656, 0.3848]], "relaxed_in": "r²SCAN", "starting_structure": "a calculated one from the Materials Project"}, "ground_state": {"method": "r²SCAN", "program": "dft", "energy_above_hull_meV_per_atom": 135, "magnetic_order": "none"}, "notes_on_the_results": {"notes": ["Without the coupling, neither edge is a threefold level that lies clear of the other bands, so no split-off energy is given.", "Spins at the valence edge: the band's two branches lie 4.3 meV apart. The edge lies 0.027 Å⁻¹ from the zone-boundary point k = (0, 0, 1.5), where time reversal makes them meet, and 1.3 meV higher than the band there. Near that point they part by 2αk, with a linear coefficient α of 0.08 eV Å across [0 0 1] and next to nothing along it. The spins circle round the point at right angles to k, in Rashba's pattern. Their component along any one axis makes up at most 50% of their squared length, with each direction of k weighted by its splitting squared. Rashba's pattern makes up 100% of the spins' squared length, with the same weights.", "Spins at the conduction edge: the band's two branches lie 6.5 meV apart. The edge lies 0.021 Å⁻¹ from the zone-boundary point k = (0, 0, 1.5), where time reversal makes them meet, and 1.5 meV lower than the band there. Near that point they part by 2αk, with a linear coefficient α of 0.16 eV Å across [0 0 1] and next to nothing along it. The two branches carry next to no spin."]}, "run_times": {"this_property": ["r²SCAN+SOC single point with band energies (5 atoms, 108 k-points, with a search for the band edges over many further k-points): 9 s on 16 vCPUs (AMD EPYC)."]}}